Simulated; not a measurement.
{"formula": "K3TbDy2O6", "space_group": "C2/m", "property": "Bader charges", "method": {"name": "r²SCAN, with Bader's analysis of the density", "program": "our DFT code", "known_error": "In our tests on ten compounds of lanthanides with 4f in the core, our DFT code's charge on the lanthanide was 0.03 to 0.08 e higher than VASP's, and no other element's differed by more."}, "notes": ["A Bader charge is not an oxidation state: in a salt it's usually smaller, and in an alloy it also counts how the atoms share the space.", "Our own script averages the atoms' charges, and gives any maximum of the density on a bond between two like atoms of a non-metal or metalloid to those atoms.", "The remaining notes are on the crystal's structure and ground state.", "Tb and Dy are calculated as trivalent, with their 4f electrons held in the core, so those moments and levels are left out. Their PAW files are pslibrary's, regenerated with an added f projector that was set by agreement with VASP.", "Tb's filled 4f level can really lie above the anions' bands, and narrow the gap greatly.", "The gap in r²SCAN is usually too narrow, unless a real 4f level lies inside it."], "structure": {"cell": {"a": 5.994, "b": 10.383, "c": 6.511, "beta": 107.87}, "sites": [["K", "2a", 0, 0, 0], ["K", "4g", 0, 0.3331, 0], ["Tb", "2d", 0, 0.5, 0.5], ["Dy", "4h", 0, 0.1667, 0.5], ["O", "4i", 0.2272, 0, 0.6866], ["O", "8j", 0.2297, 0.3325, 0.6866]], "relaxed_in": "r²SCAN", "starting_structure": "a calculated one from the Alexandria database"}, "values": {"mean_charges_e": {"K": 0.81, "Tb": 2.11, "Dy": 2.11, "O": -1.46}, "mean_basin_volumes_Å3": {"K": 18.5, "Tb": 14.3, "Dy": 13.8, "O": 15.9}}, "ground_state": {"method": "r²SCAN", "program": "our DFT code", "energy_above_hull_meV_per_atom": 0, "magnetic_order_without_4f_moments": "none"}, "run_times": {"this_property": ["Our DFT code, r²SCAN single point with Bader charges (12 atoms, 200 k-points): 20 s on 4 vCPUs (Intel Xeon)."]}}